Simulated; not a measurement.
{"formula": "AgSn4Se8", "space_group": "R-3m", "property": "electric field gradients and quadrupole couplings", "method": {"name": "r²SCAN+rVV10", "program": "dft", "known_error": "In our tests on 74 crystals, 83 quadrupole couplings of various elements lay typically 10% from the measured ones, and within 25% four times in five, though small ones can be far off."}, "notes": ["Spin–orbit coupling is left out, which can move the gradients at and beside Sn. In our tests it moved some heavy elements' by next to nothing, and Bi's in Bi₂Se₃ by over half."], "caution": "Some of these results are doubtful; see the notes after them.", "structure": {"cell": {"a": 7.74, "c": 19.505}, "sites": [["Ag", "3a", 0, 0, 0], ["Sn", "3b", 0, 0, 0.5], ["Sn", "9d", 0.5, 0, 0.5], ["Se", "6c", 0, 0, 0.2474], ["Se", "18h", 0.1642, 0.8358, 0.0848]], "relaxed_in": "r²SCAN+rVV10", "starting_structure": "a calculated one from the Alexandria database"}, "values": {"sites": null}, "ground_state": {"method": "r²SCAN+rVV10", "program": "dft", "energy_above_hull_meV_per_atom": 2, "magnetic_order": "none"}, "notes_on_the_results": {"notes": ["The gradients are for atoms at rest. Vzz is the tensor's principal value of largest size, in 10²¹ V/m², and η its asymmetry. A site's number counts its element's sites in the structure's order. None is given as a value, since a gradient at Ag didn't settle.", "The gradient at Ag didn't settle, since its Vzz of about +0.04 changes by 0.24 on a coarser mesh of k-points.", "Vzz at other sites: Sn1 +1.59, Sn2 +1.06 (with η = 0.99, so of unsure sign), Se1 −9.48, Se2 −5.96.", "At another element's site that isn't called unsure, a coarser mesh of k-points may change the gradient by up to a quarter, or by 0.04 × 10²¹ V/m² where it is small."]}, "run_times": {"this_property": ["r²SCAN+rVV10 single point with electric field gradients, 2 runs (13 atoms): 13 s (320 k-points) and 18 s (9×9×9 k-mesh) on 16 vCPUs (AMD EPYC)."]}}